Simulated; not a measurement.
{"formula": "TbH2Br", "space_group": "R-3m", "property": "lattice thermal conductivity", "of": {"temperature_K": 300}, "method": {"name": "the phonons' Boltzmann equation with three-phonon, four-phonon and isotope scattering, and wave-like tunnelling between branches, on forces from r²SCAN+rVV10", "program": "Our DFT code, phono3py 4.13 and FourPhonon 1.3, with our own scripts for the force constants", "known_error": "In our test of r²SCAN+rVV10 near 300 K on 14 crystals of layers or chains, and none of molecules, it was typically a factor of 1.4 from the measured value, and mostly too high. None of those was a metal or a magnet, or held hydrogen."}, "notes": ["The crystal is taken as perfectly ordered, and any mixing of its elements on one kind of site, as in a solid solution, would usually lower the conductivity, and greatly if their masses differ widely.", "The conductivity is a mean over directions, for the perfect lattice as it is at 0 K, whether or not that survives to this temperature.", "The force constants were fitted to the forces in 108 randomly displaced supercells, with Born charges found by perturbation theory in our DFT code with r²SCAN.", "The strongest bonds set the cubic forces' share, which says little of a loosely held atom.", "The carriers' medians are weighted by the heat that each mode carries, and that of the free path needn't be the product of the other two. These medians follow whichever modes still carry the heat, so more scattering can raise them.", "Branches are counted from the lowest at each wavevector.", "The phonons' mesh has 1,521 wavevectors, and a listed mode's share of the heat is that of all its equivalent wavevectors together. The modes nearest Γ also stand for the longer waves that the mesh misses, so their shares, and those of the lowest frequencies, depend on the mesh.", "Tunnelling between branches is in the conductivity, and is left out of the shares of the heat and of the medians.", "The grains' walls are taken to scatter every phonon.", "The 4f levels of Tb, which scatter phonons and hold heat in a real crystal, are left out.", "Hydrogen's zero-point motion is large, and its effect on the force constants is left out. In our test, r²SCAN gave LiH 1.5 times its measured conductivity, and NaH 3 times a pressed pellet's.", "Wavevectors q are in the reciprocal axes of the conventional cell.", "Our tests of these vibrations against measurement had no crystal with a partly filled 4f shell in the core.", "The remaining notes are on the crystal's structure and ground state.", "Tb is calculated as trivalent, with its 4f electrons held in the core, so their moment and levels are left out. Its PAW file is pslibrary's, regenerated with an added f projector that was set by agreement with VASP.", "The gap in r²SCAN+rVV10 is typically 20 to 30% too narrow, by our tests."], "caution": "Some of these results are doubtful; see the notes after them.", "structure": {"cell": {"a": 3.755, "c": 30.834}, "sites": [["Tb", "6c", 0, 0, 0.1146], ["H", "6c", 0, 0, 0.1867], ["H", "6c", 0, 0, 0.4544], ["Br", "6c", 0, 0, 0.2816]], "relaxed_in": "r²SCAN+rVV10", "starting_structure": "a calculated one from the Materials Project"}, "values": {"conductivity_W_per_m_K": 8.9, "conductivity_by_axis_W_per_m_K": null, "isotopically_pure_conductivity_W_per_m_K": 9.0, "conductivity_in_100_nm_grains_W_per_m_K": 6.1, "frequency_below_which_heat_is_carried_in_100_nm_grains_cm-1": {"50%": 79, "90%": 161}, "percent_of_heat_by_the_lowest_three_branches_in_100_nm_grains": 47, "lattice_thermal_diffusivity_mm2_per_s": 5.6, "isochoric_heat_capacity_MJ_per_m3_K": 1.58, "heat_carriers": {"median_free_path_nm": 34, "median_speed_km_per_s": 2.3, "median_lifetime_ps": 14, "percent_of_heat_capacity_that_carries_half_the_heat": 3.9}, "frequency_below_which_heat_is_carried_cm-1": {"50%": 70, "90%": 138}, "percent_of_heat_by_frequency_cm-1": {"0 to 50": 33, "50 to 100": 43, "100 to 150": 16, "150 to 200": 3, "200 to 250": 0, "250 to 300": 0, "300 to 350": 0, "350 to 400": 0, "over 400": 5}, "percent_of_heat_by_branch": {"1": 19, "2": 16, "3": 20, "4": 14, "5": 12, "6": 7, "7 to 24": 13}, "modes_that_carry_the_most_heat": [{"branch": 3, "at": "q = (1/13, 0, 0)", "equivalent_wavevectors": 6, "frequency_cm-1": 36, "speed_km_per_s": 4.5, "lifetime_ps": 36, "percent_of_heat": 2.4}, {"branch": 3, "at": "q = (0, 0, 1/3)", "equivalent_wavevectors": 2, "frequency_cm-1": 10, "speed_km_per_s": 2.6, "lifetime_ps": 740, "percent_of_heat": 2.1}, {"branch": 3, "at": "q = (1/13, 0, 1/3)", "equivalent_wavevectors": 6, "frequency_cm-1": 36, "speed_km_per_s": 4.4, "lifetime_ps": 38, "percent_of_heat": 2.0}, {"branch": 3, "at": "q = (0, 1/13, 1/3)", "equivalent_wavevectors": 6, "frequency_cm-1": 37, "speed_km_per_s": 4.4, "lifetime_ps": 32, "percent_of_heat": 1.7}, {"branch": 3, "at": "q = (1/13, 0, 2/3)", "equivalent_wavevectors": 6, "frequency_cm-1": 37, "speed_km_per_s": 4.3, "lifetime_ps": 35, "percent_of_heat": 1.4}, {"branch": 2, "at": "q = (1/13, 0, 0)", "equivalent_wavevectors": 6, "frequency_cm-1": 22, "speed_km_per_s": 2.8, "lifetime_ps": 46, "percent_of_heat": 1.1}, {"branch": 1, "at": "q = (1/13, 0, 0)", "equivalent_wavevectors": 6, "frequency_cm-1": 12, "speed_km_per_s": 1.9, "lifetime_ps": 94, "percent_of_heat": 1.1}, {"branch": 3, "at": "q = (0, 1/13, 2/3)", "equivalent_wavevectors": 6, "frequency_cm-1": 38, "speed_km_per_s": 4.3, "lifetime_ps": 28, "percent_of_heat": 1.1}], "heat_capacity_weighted_anharmonic_linewidth_percent_of_frequency": 1.4, "cubic_forces_at_classical_thermal_displacements_percent_of_harmonic": 19, "four_phonon_percent_of_heat_carrying_phonons_scattering": 6, "tunnelling_percent_of_conductivity": 1}, "ground_state": {"method": "r²SCAN+rVV10", "program": "our DFT code", "energy_above_hull_meV_per_atom": 0, "magnetic_order_without_4f_moments": "none"}, "notes_on_the_results": {"notes": ["The values by direction aren't settled, since the mesh of phonons is too coarse for them.", "The conductivity would be 8% higher without four-phonon scattering, and 2% lower in the relaxation-time approximation.", "Our own correction for the longest sound waves, which phono3py's mesh samples poorly, gives 6% of the conductivity.", "By the fitted force constants, the lowest optical mode at Γ is 46 cm⁻¹, moving the atoms mostly perpendicular to c, with 59% of its kinetic energy on Tb and 41% on Br; and the lowest mode of the waves that double the cell, at q = (0, 0, 3/2), is 14 cm⁻¹, moving the atoms mostly perpendicular to c, with 68% of its kinetic energy on Tb and 31% on Br. Under 40 cm⁻¹ the fit can be off by tens of cm⁻¹, and can hide a weak instability. A mode can be low because its atoms are heavy, so these shares needn't show which atom is held most loosely.", "A separate calculation of its harmonic spectrum, by frozen waves, found no imaginary mode at its own wavevectors."]}, "run_times": {"this_property": ["Drawing of randomly displaced supercells: 1 s on 4 vCPUs (AMD EPYC).", "Our DFT code, r²SCAN+rVV10 single point, 46 runs (40 atoms): from 4 s (8 k-points) to 10 s (12 k-points) on 16 vCPUs, summing to 5.3 min.", "Our DFT code, r²SCAN+rVV10 single point, 66 runs: from 8 s (24 atoms, 2×2×2 k-mesh) to 19 s (40 atoms, 4 k-points) on 4 vCPUs (AMD EPYC), summing to 15 min.", "Our DFT code, r²SCAN DFPT permittivity and Born charges with their ground state (8 atoms, 144 k-points, 2,496-point k-mesh for the field's response in a reduced basis): 3.2 min on 16 vCPUs (AMD EPYC).", "phono3py and FourPhonon, phonon Boltzmann transport with three-phonon scattering and randomly sampled four-phonon processes, after a fit of force constants to given forces (8 atoms, 1,521 three-phonon q-points): 2.7 min on 16 vCPUs (AMD EPYC).", "Together these used 4.0 vCPU-hours."]}}